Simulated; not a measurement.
{"formula": "BeZnSi2P4", "space_group": "I-4", "property": "surface energy and band edges", "of": {"face": "(1 0 1)", "terminations": ["half a plane of Zn, with P at 0.57 Å beneath it as cut", "half a plane of Zn, with P at 0.62 Å beneath it as cut"]}, "method": {"name": "r²SCAN on a slab, with HSE06 for the band edges that are marked so", "program": "dft", "known_error": "In our tests on ten faces, ionisation energies were on average 0.4 eV off in HSE06 and 0.8 in r²SCAN, and up to 1.1 and 1.7 too low (MgO), and seven faces' affinities 0.3 and 0.4 eV off on average, and up to 0.9 and 1.2; the surface energy is untested."}, "notes": ["The band edges given are the crystal's own.", "Broken Si–P bonds may be left dangling, and a face that rebonds can have a far lower energy and other band edges.", "The surface stress is rough: in our test on one face of a metal, it went from 0.8 to 1.9 N/m with the mesh and the thickness.", "The cut leaves half of one plane on each side, and a face that ends in a whole plane can have very different values.", "The cut breaks 6.6 Zn–P (2.34 Å), 3.3 Be–P (2.20 Å) and 3.3 Si–P (2.26 Å) bonds per nm², for the two new faces together.", "The slab's two sides differ, so its energy and stress are their means, and any pair of numbers is in the order of the terminations.", "The slab is bare and stoichiometric. A learned potential (PET-OMat) chose its cut and starting positions, from which r²SCAN relaxed it, with its middle held. A reconstruction may have been missed.", "The remaining notes are on the crystal's structure and ground state.", "The gap in r²SCAN is typically 20 to 30% too narrow, by our tests."], "caution": "Some of these results are doubtful; see the notes after them.", "structure": {"cell": {"a": 5.242, "c": 10.356}, "sites": [["Be", "2a", 0, 0, 0], ["Zn", "2c", 0, 0.5, 0.25], ["Si", "2b", 0, 0, 0.5], ["Si", "2d", 0, 0.5, 0.75], ["P", "8g", 0.2372, 0.2519, 0.8803]], "relaxed_in": "r²SCAN", "starting_structure": "a calculated one from the Open Quantum Materials Database", "slab": {"atoms": 80, "thickness_A": 23.4, "surface_cell": {"a": 6.37, "b": 9.77, "gamma": 102.1}}}, "values": {"mean_surface_energy_J_per_m2": 1.37, "ionisation_energy_eV": [5.52, 5.36], "electron_affinity_eV": [3.96, 3.8], "ionisation_energy_hse06_eV": [5.78, 5.56], "electron_affinity_hse06_eV": [3.81, 3.6], "work_function_eV": [4.84, 4.68], "mean_tensile_surface_stress_averaged_over_directions_N_per_m": 0.5, "outer_atoms_move_out_from_slab_middle_A": [{"Zn": -0.58}, {"Zn": -0.66}]}, "ground_state": {"method": "r²SCAN", "program": "dft", "energy_above_hull_meV_per_atom": 10, "magnetic_order": "none"}, "notes_on_the_results": {"notes": ["The slab has no gap, because its faces have states of their own or charge passes between them. Moments or a larger reconstruction could open a gap and lower the energy.", "HSE06 was run on a mesh that is coarse for a slab with no gap, so its band edges are less sure.", "Another cut of this face, which the learned potential puts about as low or lower, wasn't calculated to the end or failed a check."]}, "run_times": {"this_property": ["The learned potential PET-OMat, first guess at the structure, which DFT may not use (8 atoms): 10 s on 4 vCPUs (AMD EPYC).", "The learned potential PET-OMat, screening and relaxations of candidate slabs, 3 runs (at most 128 atoms): from 57 s (1 face) to 3.6 min (14 faces) on 16 vCPUs (AMD EPYC), summing to 5.5 min.", "r²SCAN single point, 26 runs: from 10 s (16 atoms, 72 k-points) to 4.8 min (80 atoms, 54 k-points, cell with vacuum) on 16 vCPUs, summing to 24 min.", "r²SCAN single point, 6 runs: from 6 s (8 atoms, 112 k-points) to 40 s (32 atoms, 16 k-points, cell with vacuum) on 4 vCPUs (AMD EPYC), summing to 1.7 min.", "r²SCAN relaxation in a fixed cell (24 atoms, 9 k-points, cell with vacuum, 6 steps): 32 s on 4 vCPUs (AMD EPYC).", "r²SCAN relaxation in a fixed cell, 8 runs (cell with vacuum): from 25 s (40 atoms, 9 k-points, 5 steps) to 2.6 min (80 atoms, 24 k-points, 5 steps) on 16 vCPUs (AMD EPYC), summing to 7.6 min.", "r²SCAN single point with band energies, 3 runs (cell with vacuum): from 36 s (40 atoms, 16 k-points, bands at 20 k-points) to 1.7 min (64 atoms, 18 k-points, bands at 22 k-points) on 16 vCPUs (AMD EPYC), summing to 3.6 min.", "r²SCAN single point with band energies, 2 runs (8 atoms, bands at 1 k-point): 9 s (75 k-points) and 9 s (4×4×4 k-mesh) on 4 vCPUs (AMD EPYC).", "HSE06 single point with band energies (8 atoms, 75 k-points, bands at 4 k-points): 15 s on 16 vCPUs (AMD EPYC).", "HSE06 single point, 4 runs (cell with vacuum): from 81 s (24 atoms, 4 k-points) to 31 min (48 atoms, 12 k-points) on 16 vCPUs (AMD EPYC), summing to 68 min.", "Together these used 29 vCPU-hours.", "These runs were for 6 cuts of its faces together."]}}